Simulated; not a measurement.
{"formula": "Ba4As2S", "space_group": "I-42d", "property": "second-order optical susceptibility", "method": {"name": "r²SCAN perturbation theory to third order, for the electrons at low frequency with the ions held, on the structure from r²SCAN+rVV10", "program": "The DFT code, with our own scripts for the figures over directions", "known_error": "In our tests on CdTe, ZnGeP₂, GaAs and ZnO, whose gaps in r²SCAN are under 1.5 eV, the largest entries were 1.2, 1.2, 1.35 and 3.2 times those measured with infrared light (ZnO's by Zu et al., arXiv:2304.14532), and a smaller entry was far rougher."}, "notes": ["The response has local fields but no excitons, and keeps r²SCAN's own gap, which is about 1.5 eV on its k-mesh, though a mesh can miss the band edges.", "d is half of χ⁽²⁾, in Voigt's notation with x, y and z along a, b and c. Symmetry, and Kleinman's at low frequency, gives the entries that aren't listed, and all change sign in the inverted crystal.", "A powder's d is Kurtz and Perry's root mean square over orientations, which ignores phase matching. The largest d is a size, without its sign.", "A direction in square brackets is a lattice vector's.", "The remaining notes are on the crystal's structure and ground state.", "The gap in r²SCAN+rVV10 is typically 20 to 30% too narrow, by our tests."], "values": {"powder_d_pm_per_V": 10.0, "largest_d_with_pump_and_harmonic_polarised_alike_pm_per_V": 13.7, "light_polarised_for_that_d": "along [111]", "d_pm_per_V": {"d14": 11.8}, "refractive_indices_for_light_polarised": {"across c": 2.714, "along c": 2.773}, "miller_ratio_pm_per_V": 0.037}, "structure": {"cell": {"a": 9.819, "c": 9.806}, "sites": [["Ba", "16e", 0.0692, 0.1837, 0.3083], ["As", "8d", 0.3729, 0.25, 0.125], ["S", "4a", 0, 0, 0]], "relaxed_in": "r²SCAN+rVV10", "starting_structure": "a guess, made by putting other elements into another crystal's structure, and relaxing or resizing it with learned potentials"}, "ground_state": {"method": "r²SCAN+rVV10", "program": "dft", "energy_above_hull_meV_per_atom": 0, "magnetic_order": "none"}, "notes_on_the_results": {"notes": ["Miller's ratio is the powder's d over the cube of the mean linear susceptibility. The run bounds its own numerical error at 0.01 pm/V in an entry of d."]}, "run_times": {"this_property": ["r²SCAN DFPT Raman tensors and χ⁽²⁾ with their ground state (14 atoms, 3×3×3 k-mesh, 5×5×5 k-mesh for the density and further k-points of its own for the field's response): 7.8 min on 16 vCPUs (Intel Xeon)."]}}